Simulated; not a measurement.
{"formula": "Sc2ZrS3", "space_group": "P6_3/mmc", "property": "orbital make-up of the electronic states", "method": {"name": "r²SCAN, with Löwdin's projections of the states", "program": "our DFT code", "known_error": "In our tests on 61 crystals, our DFT code and VASP agreed within 0.05 eV on a centre and 1 point on a share nine times in ten, but another choice of orbitals often changes a share by 10 to 60% of itself, and typically moves a centre by 0.1 eV, or by 0.3 for an early metal's d and 0.7 for a metal's p."}, "notes": ["Our DFT code projects the states on free atoms' orbitals, made orthogonal by Löwdin's method, and our own script averages over energy, so counts and shares are approximate.", "A shell's centre is the mean energy of the middle 80% of its filled states, over all its element's atoms, and its marks are the means around their 10% and 90% points. Its count includes its share of the bonds, so a formally empty shell has one too.", "Energies are from the Fermi level, and states are counted down to −17 eV. A shell may have gaps between its marks, so its centre is a mean and needn't be a level. Weight in a distant band can pull a mark far out, and the centre too.", "Densities of states are of both spins, and are converged to about 5%, except beside narrow peaks and in dips. Those at the Fermi level are averaged over about 0.1 eV, so beside a steep edge they take in its tail.", "The rest of the states lies in shells that aren't named, such as most elements' outer s, or in no orbital, as between the atoms. Most metals' empty p shells aren't projected on, so their neighbours' counts and shares take in part of that weight.", "The d shell of Sc is wide enough to take in part of the neighbours' states, so its weight in the filled states and at the Fermi level can be too high."], "structure": {"cell": {"a": 3.6, "c": 18.961}, "sites": [["Sc", "4f", "1/3", "2/3", 0.0771], ["Zr", "2b", 0, 0, 0.25], ["S", "2a", 0, 0, 0], ["S", "4f", "1/3", "2/3", 0.6635]], "relaxed_in": "r²SCAN", "starting_structure": "a calculated one from the Alexandria database"}, "values": {"filled_shells": {"Sc 3d": {"electrons_per_atom": 2.0, "centre_eV": -3.66, "lower_mark_eV": null, "upper_mark_eV": -0.3}, "Zr 4d": {"electrons_per_atom": 3.1, "centre_eV": -3.58, "lower_mark_eV": null, "upper_mark_eV": -0.6}, "S 3p": {"electrons_per_atom": 4.7, "centre_eV": -5.8, "lower_mark_eV": -7.2, "upper_mark_eV": -4.6}}, "states_at_the_fermi_level_per_eV_per_atom": 0.38, "mean_states_per_eV_per_atom_in_ranges_from_the_fermi_level": {"−1.5 to 0 eV": 0.34, "−0.3 to 0 eV": 0.31, "0 to 0.3 eV": 0.46, "0 to 1.5 eV": 0.9}, "shares_at_the_fermi_level_percent": {"Sc 3d": 67, "Zr 4d": 21, "S 3p": 5, "the rest": 7}, "states_at_the_fermi_level_per_eV_per_atom_of_its_element": {"Sc 3d": 0.76, "Zr 4d": 0.47, "S 3p": 0.041}}, "ground_state": {"method": "r²SCAN", "program": "our DFT code", "energy_above_hull_meV_per_atom": 90, "magnetic_order": "none"}, "notes_on_the_results": {"notes": ["Part of Sc 3d lies far down, among the s bands, which pull its lower mark down to −10.1 eV, so that isn't given as a value.", "Part of Zr 4d lies far down, among the s bands, which pull its lower mark down to −9.8 eV, so that isn't given as a value.", "Within 1.5 eV of the Fermi level the density of states, per eV and atom and averaged over about 0.1 eV, is highest (1.54) at the upper end of that range. Within 1.5 eV of the Fermi level it is lowest (0.22) at −0.90 eV."]}, "run_times": {"this_property": ["Our DFT code, r²SCAN single point with density of states (12 atoms, 363 k-points, 1,764-point k-mesh for the density of states): 14 s on 16 vCPUs (AMD EPYC)."]}}